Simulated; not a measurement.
{"formula": "GaN", "crystal": "GaN", "space_group": "P6_3mc", "property": "how much a point defect lowers the lattice thermal conductivity", "of": {"defect": "Mo on Ga's site", "site": "2b (0.3333, 0.6667, 0)", "charge": 3, "unpaired_electrons": 0, "guest's_distance_from_that_site_in_r²SCAN_Å": 0.03, "masses_amu": {"Mo": 96.0, "Ga": 69.7}, "1e20_per_cm3_as_percent_of_the_atoms": 0.11}, "series": ["Defects on Ga's site in GaN, at a charge of +3, as scatterers of heat", "Mo on Ga's site in GaN, at each charge, as a scatterer of heat", "Mo on Ga's site in different crystals, at a charge of +3, as a scatterer of heat"], "method": {"programs": "VASP 6.6.1 for the forces, phono3py 4.13 for three-phonon scattering and the Boltzmann equation, FourPhonon 1.3 for four-phonon scattering, and our own scripts for the sum over the three lowest branches, isotope scattering (by Tamura's formula), relaxations, force constants and T-matrix", "steps": ["The defect's spin and starting structure were taken from a separate search of ours in VASP, among several structures. By that search's energies in r²SCAN, set against HSE06's band edges, this is its stable charge for Fermi levels from 0 to 1.02 eV above the valence-band top, in a gap of 3.21 eV.", "It was relaxed in r²SCAN in supercells of 72 and 192 sites, and from r²SCAN's structure in HSE06 and in PBEsol in 72, each at that method's own lattice constants, in a uniform background charge. Since one k-point can distort a defect in the small supercell, r²SCAN relaxed it there with 3 symmetric ones, and the force that one alone then leaves was taken out of the other two methods' relaxations. Its distances and stretching constants are given for the large supercell in r²SCAN, and for the small one in the other two.", "In each of those, force constants were calculated for the guest and its first neighbours, and for any far-moved or spin-bearing atoms and their neighbours, by moves of ±0.02 Å, with symmetry used for equivalent atoms. In r²SCAN's small supercell that was done for the nearest 18 atoms, out to about the second neighbours, and every method takes the outer ones' part from there. HSE06 and PBEsol take the change from the small supercell to the large one from r²SCAN. Further out, to about 9 Å, the change in the force constants comes from the defect's strain and the pure crystal's third-order constants.", "Each phonon's rate of scattering is the T-matrix's, which holds to all orders for one defect in an endless crystal (after Mingo and others, 2010). It's averaged over the defect's orientations, multiplied by the concentration, and added to the phonon's other rates. A rate that is given for a frequency is a weighted mean over the phonons within about 12% of it, each scaled to it as the fourth power (or within about 20% and as the square, for the pure crystal's). So near a sharp resonance it can be far from the rate at that very frequency. Mass and bonds interfere, so their separate parts don't add up to the whole. A resonance here is a frequency at which one scattering channel's phase shift rises through an odd multiple of π/2, where that channel scatters as strongly as it can. It may be sharp or very broad, and is counted only if the shift goes on by at least 0.1π before it falls back. The shifts are found with the crystal's spectrum smoothed over about 0.2% of its highest frequency, so a resonance that needs a sharper feature of that spectrum, such as a flat band's edge, isn't counted. In 200 tests on coarser grids of frequencies and wavevectors, 96% gave the same result within 3%. In the others the lowest resonance moved by up to 60%, or was found on only one grid.", "The pure crystal was relaxed in each method, at 0 K and with no thermal expansion. HSE06's was relaxed in r²SCAN with the hybrid's change in the forces and stress added, as found in a supercell of 72 atoms.", "Its harmonic force constants come from moving each atom by ±0.02 Å, in r²SCAN in a supercell of 192 atoms. HSE06's and PBEsol's are those, plus the method's own difference from r²SCAN in 72 atoms. Each supercell has one k-point, away from Γ, and a cutoff of 420 eV. The dipoles' long-range part has VASP's Born charges in PBEsol, and the electronic permittivity in r²SCAN from our DFT code. It's multiplied by 1.05 in HSE06 and 0.91 in PBEsol, as fitted to their distant force constants.", "Its third- and fourth-order constants were fitted to the forces in small, randomly shaken supercells, in r²SCAN and in PBEsol. HSE06 has no fit of its own. It takes r²SCAN's, with the third order multiplied by 0.99, the ratio of the two methods' cubic forces in one shaken supercell.", "The conductivity is the lattice's alone, with three-phonon, four-phonon and natural isotope scattering, and is a mean over directions unless one is named. Relaxation times were summed over a mesh of 10,935 wavevectors, except in the three lowest branches, which our own script summed over 6,000 distinct ones that crowd towards Γ. There the three- and four-phonon rates are interpolated, with the three-phonon ones near Γ calculated on meshes two and four times as fine. For longer waves than were calculated, both are taken to fall as the square of the frequency. What the full solution of the Boltzmann equation adds to the relaxation times' result was taken from a mesh of 2,025 wavevectors, and the tunnelling between branches was added."], "known_error": "This method missed our pass mark against measurements at 300 K. For 11 impurities that give few free carriers, r²SCAN's added thermal resistivity is typically off by a factor of 1.6, either way, where the mark was 1.5. The worst three are off by 2.5 to 3, and the conductivity itself typically by 22%. Of 21 pairs of their samples that differ clearly, 15 are in the right order. A twelfth impurity gave no result. It's much worse for dopants that give free carriers. For five in Si, 3C-SiC and GaN, the measured added resistivity is typically four times r²SCAN's, and can be far more, probably because the carriers' own scattering is left out. So these values aren't those of a crystal with that many free carriers. The change in the force constants is cut off beyond the nearest atoms, in every method alike. Against r²SCAN's own forces for a frozen sound wave, on ten dopants, that put the bonds' part of the scattering off by about 10% in the middle of the acoustic band, and by a typical factor of 1.5 (2.7 at worst) at the lowest frequencies tested, either way. Against published calculations of 12 defects, r²SCAN's added resistivity is within 40% for nine. For three shallow dopants it's about two to four times smaller than theirs, which we haven't explained."}, "results": {"r²SCAN": {"mean_conductivity_at_300_K_without_free_carriers_W_per_m_K": {"pure": 236, "1e17 per cm³": 236, "1e18 per cm³": 231, "1e19 per cm³": 200, "1e20 per cm³": 120, "1e21 per cm³": 50.1}, "defects_per_cm3_that_lower_it_by": {"a tenth": 5.5e+18, "half": 1.1e+20}, "with_1e20_defects_per_cm3": {"fall_at_300_K_percent": 49, "added_thermal_resistivity_at_300_K_m_K_per_kW": 4.1, "conductivity_at_300_K_with_part_of_the_scattering_W_per_m_K": {"the change of mass alone": 198, "the change of the bonds alone": 123}, "other_conductivities_W_per_m_K": {"across c, at 300 K": {"pure": 234, "with_defects": 123}, "along c, at 300 K": {"pure": 241, "with_defects": 116}, "at 200 K": {"pure": 388, "with_defects": 183}, "at 400 K": {"pure": 169, "with_defects": 91.4}, "at 600 K": {"pure": 106, "with_defects": 63.6}, "with boundaries that limit free paths to 20 nm, at 300 K": {"pure": 21.3, "with_defects": 14.9}, "with boundaries that limit free paths to 100 nm, at 300 K": {"pure": 61.5, "with_defects": 31.4}, "with boundaries that limit free paths to 1000 nm, at 300 K": {"pure": 147, "with_defects": 64.4}}, "below_which_half_of_the_heat_is_carried_by_relaxation_times_at_300_K": {"frequency_THz": {"pure": 3.5}, "free_path_nm": {"pure": 350}}, "mean_scattering_rates_of_phonons_at_300_K_per_ns": {"1 THz": {"by_the_defects": 0.065, "by_their_mass_alone": 0.0066, "by_their_bonds_alone": 0.058, "in_the_pure_crystal": 1.3}, "1.5 THz": {"by_the_defects": 0.35, "by_their_mass_alone": 0.036, "by_their_bonds_alone": 0.31, "in_the_pure_crystal": 2.2}, "2 THz": {"by_the_defects": 1.2, "by_their_mass_alone": 0.13, "by_their_bonds_alone": 1.0, "in_the_pure_crystal": 3.9}, "3 THz": {"by_the_defects": 7.3, "by_their_mass_alone": 1.0, "by_their_bonds_alone": 6.3, "in_the_pure_crystal": 12}, "4 THz": {"by_the_defects": 40, "by_their_mass_alone": 8.1, "by_their_bonds_alone": 34, "in_the_pure_crystal": 30}, "6 THz": {"by_the_defects": 83, "by_their_mass_alone": 11, "by_their_bonds_alone": 87, "in_the_pure_crystal": 27}}}, "lowest_resonance": {"frequency_THz": 6.9}, "the_guest's_neighbours": [{"to": "4 N", "distance_Å": 1.87, "stretching_constant_eV_per_Å2": 19.1}], "Ga's_neighbours_in_the_pure_crystal": [{"to": "4 N", "distance_Å": 1.95, "stretching_constant_eV_per_Å2": 8.2}], "principal_stiffnesses_against_moving_that_atom_alone_eV_per_Å2": {"Mo": [39.1, 42.4, 42.4], "Ga in the pure crystal": [18.7, 19.2, 19.2]}}, "HSE06": {"mean_conductivity_at_300_K_without_free_carriers_W_per_m_K": {"pure": 234, "1e17 per cm³": 234, "1e18 per cm³": 229, "1e19 per cm³": 199, "1e20 per cm³": 120, "1e21 per cm³": 50.0}, "defects_per_cm3_that_lower_it_by": {"a tenth": 5.6e+18, "half": 1.1e+20}, "with_1e20_defects_per_cm3": {"fall_at_300_K_percent": 49, "added_thermal_resistivity_at_300_K_m_K_per_kW": 4.1, "conductivity_at_300_K_with_part_of_the_scattering_W_per_m_K": {"the change of mass alone": 198, "the change of the bonds alone": 123}, "other_conductivities_W_per_m_K": {"across c, at 300 K": {"pure": 235, "with_defects": 123}, "along c, at 300 K": {"pure": 234, "with_defects": 115}, "at 200 K": {"pure": 390, "with_defects": 183}, "at 400 K": {"pure": 167, "with_defects": 91.1}, "at 600 K": {"pure": 104, "with_defects": 63.2}, "with boundaries that limit free paths to 20 nm, at 300 K": {"pure": 21.5, "with_defects": 14.8}, "with boundaries that limit free paths to 100 nm, at 300 K": {"pure": 60.9, "with_defects": 30.6}, "with boundaries that limit free paths to 1000 nm, at 300 K": {"pure": 144, "with_defects": 62.5}}, "below_which_half_of_the_heat_is_carried_by_relaxation_times_at_300_K": {"frequency_THz": {"pure": 3.4}, "free_path_nm": {"pure": 370}}, "mean_scattering_rates_of_phonons_at_300_K_per_ns": {"1 THz": {"by_the_defects": 0.07, "by_their_mass_alone": 0.0063, "by_their_bonds_alone": 0.064, "in_the_pure_crystal": 1.2}, "1.5 THz": {"by_the_defects": 0.38, "by_their_mass_alone": 0.035, "by_their_bonds_alone": 0.34, "in_the_pure_crystal": 2.1}, "2 THz": {"by_the_defects": 1.3, "by_their_mass_alone": 0.12, "by_their_bonds_alone": 1.1, "in_the_pure_crystal": 3.9}, "3 THz": {"by_the_defects": 8.2, "by_their_mass_alone": 0.94, "by_their_bonds_alone": 6.9, "in_the_pure_crystal": 12}, "4 THz": {"by_the_defects": 42, "by_their_mass_alone": 7.3, "by_their_bonds_alone": 35, "in_the_pure_crystal": 30}, "6 THz": {"by_the_defects": 91, "by_their_mass_alone": 11, "by_their_bonds_alone": 93, "in_the_pure_crystal": 29}}}, "lowest_resonance": {"frequency_THz": 6.8}, "the_guest's_neighbours": [{"to": "4 N", "distance_Å": 1.86, "stretching_constant_eV_per_Å2": 19.7}], "Ga's_neighbours_in_the_pure_crystal": [{"to": "3 N", "distance_Å": 1.94, "stretching_constant_eV_per_Å2": 8.1}, {"to": "1 N", "distance_Å": 1.95, "stretching_constant_eV_per_Å2": 7.6}], "principal_stiffnesses_against_moving_that_atom_alone_eV_per_Å2": {"Mo": [41.3, 44.8, 44.8], "Ga in the pure crystal": [18.4, 19.4, 19.4]}}, "PBEsol": {"mean_conductivity_at_300_K_without_free_carriers_W_per_m_K": {"pure": 221, "1e17 per cm³": 220, "1e18 per cm³": 216, "1e19 per cm³": 187, "1e20 per cm³": 113, "1e21 per cm³": 47.2}, "defects_per_cm3_that_lower_it_by": {"a tenth": 5.6e+18, "half": 1.1e+20}, "with_1e20_defects_per_cm3": {"fall_at_300_K_percent": 49, "added_thermal_resistivity_at_300_K_m_K_per_kW": 4.3, "conductivity_at_300_K_with_part_of_the_scattering_W_per_m_K": {"the change of mass alone": 187, "the change of the bonds alone": 116}, "other_conductivities_W_per_m_K": {"across c, at 300 K": {"pure": 220, "with_defects": 116}, "along c, at 300 K": {"pure": 223, "with_defects": 109}, "at 200 K": {"pure": 367, "with_defects": 173}, "at 400 K": {"pure": 157, "with_defects": 86.0}, "at 600 K": {"pure": 97.0, "with_defects": 59.4}, "with boundaries that limit free paths to 20 nm, at 300 K": {"pure": 20.6, "with_defects": 14.4}, "with boundaries that limit free paths to 100 nm, at 300 K": {"pure": 58.6, "with_defects": 30.0}, "with boundaries that limit free paths to 1000 nm, at 300 K": {"pure": 138, "with_defects": 60.6}}, "below_which_half_of_the_heat_is_carried_by_relaxation_times_at_300_K": {"frequency_THz": {"pure": 3.4}, "free_path_nm": {"pure": 350}}, "mean_scattering_rates_of_phonons_at_300_K_per_ns": {"1 THz": {"by_the_defects": 0.077, "by_their_mass_alone": 0.0072, "by_their_bonds_alone": 0.069, "in_the_pure_crystal": 1.3}, "1.5 THz": {"by_the_defects": 0.41, "by_their_mass_alone": 0.039, "by_their_bonds_alone": 0.37, "in_the_pure_crystal": 2.4}, "2 THz": {"by_the_defects": 1.4, "by_their_mass_alone": 0.14, "by_their_bonds_alone": 1.3, "in_the_pure_crystal": 4.1}, "3 THz": {"by_the_defects": 9.0, "by_their_mass_alone": 1.2, "by_their_bonds_alone": 7.8, "in_the_pure_crystal": 13}, "4 THz": {"by_the_defects": 54, "by_their_mass_alone": 9.8, "by_their_bonds_alone": 47, "in_the_pure_crystal": 33}, "6 THz": {"by_the_defects": 83, "by_their_mass_alone": 9.9, "by_their_bonds_alone": 86, "in_the_pure_crystal": 29}}}, "lowest_resonance": {"frequency_THz": 6.7}, "the_guest's_neighbours": [{"to": "4 N", "distance_Å": 1.87, "stretching_constant_eV_per_Å2": 19.1}], "Ga's_neighbours_in_the_pure_crystal": [{"to": "4 N", "distance_Å": 1.95, "stretching_constant_eV_per_Å2": 7.9}], "principal_stiffnesses_against_moving_that_atom_alone_eV_per_Å2": {"Mo": [38.1, 41.4, 41.4], "Ga in the pure crystal": [17.7, 18.4, 18.4]}}}, "agreement": "At 300 K, 1e20 of these defects per cm³ lower the mean conductivity by 49% in r²SCAN, 49% in HSE06 and 49% in PBEsol. So the methods agree closely on the added resistivity, whose largest value is 1.06 times the smallest. Beside that of the Ga that it replaces, the guest's mean stiffness is 117% higher in r²SCAN, 129% higher in HSE06 and 122% higher in PBEsol. In every method the change of the bonds alone scatters more than that of mass. The lowest resonance is at 6.9 THz in r²SCAN, 6.8 THz in HSE06 and 6.7 THz in PBEsol.", "structure": {"host": {"cell_in_Å": {"r²SCAN": {"a": 3.189, "c": 5.193}, "HSE06": {"a": 3.184, "c": 5.18}, "PBEsol": {"a": 3.181, "c": 5.182}}, "sites_in_r²SCAN": [["Ga", "2b", 0.3333, 0.6667, 0.0], ["N", "2b", 0.3333, 0.6667, 0.3768]], "starting_structure": "a calculated one from the Materials Project"}, "the_guest's_place_in_r²SCAN_as_fractions_of_the_cell": [0.333, 0.666, 0.994], "nearby_atoms_in_r²SCAN_in_Å_from_the_guest_with_x_along_a_and_y_in_the_plane_of_a_and_b": [["Mo", 0.0, 0.0, 0.0], ["N", 0.0, 0.0, 1.87], ["N", 0.01, 1.78, -0.59], ["N", 1.55, -0.88, -0.59], ["N", -1.55, -0.89, -0.59], ["N", 0.0, 0.0, -3.19], ["Ga", 1.61, -0.93, -2.68], ["Ga", 0.0, 1.86, -2.68], ["Ga", -1.61, -0.93, -2.68], ["Ga", -1.67, 2.82, 0.06], ["Ga", 1.6, -2.85, 0.06], ["Ga", 3.27, 0.04, 0.06], ["Ga", -3.27, 0.04, 0.06], ["Ga", -1.6, -2.85, 0.06], ["Ga", 1.67, 2.82, 0.06], ["Ga", 1.68, -0.97, 2.67], ["Ga", 0.0, 1.93, 2.67], ["Ga", -1.67, -0.97, 2.67]]}, "notes": {"on all the methods": ["These values are for this defect alone, spread at random, with no clusters or precipitates. The higher concentrations may be far more than the crystal can dissolve.", "A charged defect comes with free carriers or with other defects that balance its charge, and their own scattering is left out, as is any heat that carriers conduct. For a shallow dopant, the free carriers can scatter more than the dopant does.", "The charge's pull on the ions is included only within the supercell. In 16 tests in r²SCAN, carrying it on to 11 Å by Coulomb's law typically raised the added resistivity by about 10% (from −4 to +21%), so it's probably a little low here, unless other charges screen that pull. The rates at the lowest frequencies typically rose by half, and at most nearly threefold, while some others fell. In 56 more tests it moved the lowest resonance by over 10% in about a tenth, and at most by a factor of two.", "Spin–orbit coupling is left out.", "In r²SCAN, the added resistivity at 1e20 per cm³ changes by 1.6% without the finest mesh of wavevectors, by relaxation times, and by 5.8% if the second neighbours' own force constants come from the strain alone.", "In the small supercell, one k-point leaves a force of up to 0.23 eV/Å in r²SCAN on the structure that was relaxed with several. So the defect feels its periodic images strongly there, and the other methods' differences from r²SCAN are less sure.", "The pure crystal's own force constants and scattering rates were calculated once beforehand, in 599 core-hours, which the runs below leave out.", "VASP prints its BRMIX warning once in a charged cell's first, rough run, since that starts from neutral atoms' density. That one is harmless."]}, "run_times": ["r²SCAN relaxation in VASP, 3 runs (72 to 192 atoms): 942 to 2,635 s each on 32 vCPUs (AMD EPYC, Intel Xeon).", "r²SCAN relaxation in VASP (72 atoms): 206 s on 16 vCPUs (AMD EPYC).", "r²SCAN force constants in VASP, 2 runs (72 atoms): 1,692 to 1,801 s each on 16 vCPUs (AMD EPYC).", "the change in the force constants, and the supercell's stability, 4 runs: 1 to 2 s each on 4 vCPUs (AMD EPYC, Intel Xeon).", "r²SCAN force constants in VASP, 3 runs (192 atoms): 3,271 to 5,482 s each on 32 vCPUs (AMD EPYC).", "the T-matrix, and the Boltzmann equation in phono3py, 3 runs: 170 to 274 s each on 16 vCPUs (AMD EPYC, Intel Xeon).", "the scattering's phase shifts, for any resonances, 3 runs: 70 to 101 s each on 16 vCPUs (AMD EPYC).", "HSE06 relaxation in VASP (72 atoms): 1,202 s on 32 vCPUs (AMD EPYC).", "HSE06 force constants in VASP, 3 runs (72 atoms): 1,428 to 2,262 s each on 32 vCPUs (AMD EPYC).", "PBEsol relaxation in VASP (72 atoms): 209 s on 16 vCPUs (Intel Xeon).", "PBEsol force constants in VASP (72 atoms): 881 s on 16 vCPUs (AMD EPYC)."]}